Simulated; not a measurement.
{"formula": "BaCa5Mg2", "space_group": "Immm", "property": "relaxed structure and formation energy", "method": {"name": "r²SCAN", "program": "dft", "known_error": "On alloys and other crystals with few anions or none in our tests, it missed measured formation enthalpies by 0.05 eV per atom and volumes by 1.5% on average. Its competing phases and elements may have used any of our builds. Put on one zero, their energies agreed within 0.13 meV per atom in nine of ten, but about one magnetic run in fifty ended in another state."}, "notes": ["A learned potential took the relaxation's first steps, and DFT finished it. No distortion of lower symmetry was looked for, except any that an order of spins or orbitals brings, so the crystal may be unstable against one.", "The hull is built from a list of measured and predicted phases of these elements, in the same method. Most of those were relaxed by a learned potential and then loosely by DFT, which in a few left the potential's cell as it was.", "The states at the Fermi level are averaged over about 0.1 eV.", "A label such as Ca1 counts that element's sites, in the structure's order.", "The formation energy is relative to bcc Ba, fcc Ca and hcp Mg.", "Our list of phases has no other structure of this formula, so none was compared."], "caution": "Some of these results are doubtful; see the notes after them.", "values": {"formation_energy_eV_per_atom": 0.017, "energy_above_hull_meV_per_atom": 67, "cohesive_energy_eV_per_atom": 1.97, "band_gap_eV": 0.0, "states_at_fermi_level_per_eV_per_atom": 0.97, "unenhanced_sommerfeld_coefficient_mJ_per_K2_per_mol_of_atoms": 2.29, "density_g_per_cm3": 1.96, "volume_Å3_per_atom": 41.02, "magnetic_order": "antiferromagnetic", "kind_of_order_is_decided_in_this_method": true, "net_moment_μB_per_formula_unit": 0.0, "dimensions_of_bonding": 3, "is_polar": false, "nearest_neighbours_Å": {"Ca–Mg": 3.55, "Ba–Mg": 4.01}, "neighbours": {"Ba": "4 Mg at 4.01 Å, 2 Ba at 4.06 Å and 8 Ca at 4.34 Å", "Ca1": "2 Mg at 3.68 Å and 10 Ca (8 at 3.75 and 2 at 4.06 Å) [cuboctahedron]", "Ca2": "3 Mg (1 at 3.55 and 2 at 3.56 Å), 7 Ca at 3.75 to 4.06 Å and 2 Ba at 4.34 Å", "Mg": "7 Ca (2 at 3.55, 4 at 3.56 and 1 at 3.68 Å) and 2 Ba at 4.01 Å"}, "lowest_mixture_of_other_formulas": [{"formula": "Ca", "share_of_atoms": 0.5}, {"formula": "CaMg2", "space_group": "P6_3/mmc", "share_of_atoms": 0.375, "formation_energy_eV_per_atom": -0.131, "structure_is_from": "the Materials Project"}, {"formula": "Ba", "share_of_atoms": 0.125}], "energy_above_that_mixture_meV_per_atom": 67}, "structure": {"cell": {"a": 4.059, "b": 11.339, "c": 14.259}, "sites": [["Ba", "2a", 0, 0, 0], ["Ca", "2d", 0.5, 0, 0.5], ["Ca", "8l", 0, 0.2129, 0.3578], ["Mg", "4j", 0.5, 0, 0.2423]], "relaxed_in": "r²SCAN", "before_relaxation": {"source": "a calculated one from the Alexandria database", "space_group": "Immm", "cell": {"a": 3.99, "b": 11.391, "c": 14.112}, "sites": [["Ba", "2a", 0, 0, 0], ["Ca", "2d", 0.5, 0, 0.5], ["Ca", "8l", 0, 0.2169, 0.3596], ["Mg", "4j", 0.5, 0, 0.2442]]}}, "notes_on_the_results": {"notes": ["DFT often gives a metal weak moments that the real one lacks, so this one's may not be real.", "In its magnetic order, a distortion strains the crystal by up to 0.3%, which is averaged out in the structure that is given."]}, "run_times": {"relaxation_and_ground_state": ["The learned potential PET-MAD, first guess at the structure, which DFT may not use (8 atoms): 17 s on 4 vCPUs (AMD EPYC).", "r²SCAN single point, 6 runs (8 atoms): from 16 s (135 k-points, light settings) to 2.0 min (160 k-points, spin-polarised, light settings) on 4 vCPUs (Intel Xeon), summing to 7.2 min.", "r²SCAN single point, 6 runs (spin-polarised, light settings): from 24 s (8 atoms, 192 k-points) to 4.1 min (32 atoms, 48 k-points) on 16 vCPUs (Intel Xeon), summing to 8.3 min.", "r²SCAN relaxation, 5 runs (spin-polarised): from 1.8 min (8 atoms, 135 k-points, 7 steps) to 3.0 min (16 atoms, 160 k-points, 4 steps) on 16 vCPUs (Intel Xeon), summing to 12 min.", "r²SCAN single point with band energies (16 atoms, 160 k-points, bands at 111 k-points, spin-polarised): 2.8 min on 16 vCPUs (Intel Xeon).", "Together these used 6.8 vCPU-hours."]}}